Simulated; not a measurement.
{"material": "amorphous SrZrO₃ on GaN", "family": "amorphous insulators on GaN and silicon carbide", "design": {"channel": "GaN", "host": "Sr", "guest": "Zr", "share": 0.5, "nitrogen": 0}, "what": "one cell of amorphous SrZrO₃", "formula": "Sr20Zr20O60", "method": "Quenched from the melt with the learned potential PET-MAD, which also gave the vibrations, and relaxed with its cell in r²SCAN (our DFT code). The gap with vibrations is from one snapshot, so its difference from the gap at rest is noisy. A gap is at Γ. It passes over one filled level for every 20 anions, and up to as many empty ones that are spread over fewer than ten atoms. The optical permittivity is from r²SCAN in VASP.", "check_against_measurements": {"summary": "Barriers for holes were compared with 18 photoemission values from three groups, mostly of simple oxides on GaN. A change of insulator within one group's values was 0.63 eV off, against 1.03 eV for predicting no change, but among the metal oxides alone it was hardly better than predicting no change. Barriers for electrons failed the same check (1.6 eV off, no better than no change), and oxynitrides, the interface's own dipole and the other properties are unchecked.", "properties": {"barrier for holes": {"bar": "missed, with an error in a change of 0.63 eV, where 0.5 was allowed and predicting no change gives 1.03", "least_change_taken_as_resolved": "0.65 eV"}}, "failed": {"barrier for electrons": "an error in a change of 1.63 eV, against a bar of 0.50 and 1.60 for predicting no change"}}, "known_limit": "Against 12 measured cases on GaN and SiC, ten of this method's conduction edges were within about 0.8 eV, as often high as low. MgO's was about 3 eV too low, and that of an oxide of Al and Ti 1.5 eV too high. So a change in the barrier for electrons between insulators was no better than predicting none.", "caveats": ["By our own rule, a cell is partly crystallised if its cations' strongest Bragg peak is over half a perfect crystal's. Glassy ones have 0.15 to 0.4 of it, and some lie between.", "The hybrid's gaps of these glasses can miss those of real films by about 2 eV either way. Silica's is 9.9 eV against a measured 8.9 (Afanas'ev and Stesmans, 2000), and MgO's barriers on GaN are 2.3 eV for holes and 0.1 for electrons, against a measured 1.2 and 2.8 (Supardan and colleagues, 2019)."], "quench_ps": 13.8, "partly_crystallised": false, "density_g_cm3": 4.483, "optical_permittivity_zz": 3.46, "gap_ev": {"r2scan": 3.68, "hse06": 4.659, "dielectric_dependent_pbe0": 5.73, "dielectric_dependent_pbe0_with_vibrations": 5.65}, "cations": {"Sr": {"anions_around": 6.05, "median_bond_angstrom": 2.548}, "Zr": {"anions_around": 5.5, "median_bond_angstrom": 2.081}}, "largest_force_left_ev_angstrom": 0.032, "structure_from_learned_potential": {"lattice_angstrom": [[11.935, 0.0, 0.0], [0.0, 11.935, 0.0], [0.0, 0.0, 11.935]], "sites_fractional": [["Sr", 0.0274, 0.2783, 0.332], ["Sr", 0.0813, 0.6683, 0.5787], ["Sr", 0.9679, 0.0298, 0.5491], ["Zr", 0.2129, 0.9258, 0.7673], ["Zr", 0.9041, 0.5642, 0.3859], ["O", 0.833, 0.4114, 0.3814], ["O", 0.3414, 0.4654, 0.8131], ["Sr", 0.7942, 0.1254, 0.0979], ["O", 0.6965, 0.7337, 0.1684], ["O", 0.6727, 0.1326, 0.2917], ["O", 0.5933, 0.083, 0.032], ["O", 0.8994, 0.5826, 0.2098], ["O", 0.0629, 0.9508, 0.8472], ["Sr", 0.591, 0.7092, 0.7561], ["O", 0.2051, 0.9371, 0.2096], ["O", 0.1786, 0.3798, 0.0579], ["O", 0.6667, 0.4468, 0.139], ["O", 0.786, 0.7623, 0.7451], ["Zr", 0.538, 0.4771, 0.2592], ["O", 0.4526, 0.7616, 0.4295], ["Zr", 0.5616, 0.7563, 0.289], ["O", 0.3231, 0.9985, 0.4253], ["Sr", 0.0779, 0.9573, 0.055], ["O", 0.8651, 0.6036, 0.5501], ["Zr", 0.2678, 0.6213, 0.7708], ["O", 0.5335, 0.2857, 0.8032], ["Zr", 0.8023, 0.7722, 0.5688], ["Sr", 0.5088, 0.0387, 0.208], ["O", 0.366, 0.2197, 0.0117], ["O", 0.5605, 0.7577, 0.9528], ["O", 0.4268, 0.3858, 0.1651], ["O", 0.5913, 0.3511, 0.3558], ["O", 0.1345, 0.0415, 0.6606], ["Zr", 0.935, 0.8345, 0.8053], ["O", 0.9877, 0.6949, 0.8641], ["Zr", 0.6174, 0.6231, 0.0329], ["Zr", 0.2247, 0.5236, 0.3343], ["Zr", 0.035, 0.2926, 0.027], ["O", 0.6209, 0.9083, 0.3411], ["O", 0.261, 0.6355, 0.4698], ["Sr", 0.0759, 0.6201, 0.0359], ["O", 0.0487, 0.2539, 0.8631], ["O", 0.8593, 0.9518, 0.9091], ["O", 0.6602, 0.514, 0.7369], ["O", 0.3945, 0.4998, 0.37], ["Sr", 0.4325, 0.0945, 0.8475], ["Sr", 0.6804, 0.4853, 0.5382], ["Zr", 0.2229, 0.0735, 0.2966], ["O", 0.5907, 0.5972, 0.375], ["O", 0.7948, 0.1918, 0.904], ["Sr", 0.4066, 0.3092, 0.4415], ["O", 0.4442, 0.8406, 0.2091], ["O", 0.9534, 0.4456, 0.9867], ["Sr", 0.5199, 0.9175, 0.5581], ["O", 0.2194, 0.3602, 0.3125], ["O", 0.2978, 0.2391, 0.5983], ["O", 0.1452, 0.1813, 0.1819], ["O", 0.7849, 0.9334, 0.5071], ["O", 0.6977, 0.2696, 0.5429], ["Zr", 0.5071, 0.4415, 0.7625], ["Zr", 0.7367, 0.265, 0.39], ["Zr", 0.8592, 0.7714, 0.2055], ["O", 0.4994, 0.6207, 0.1595], ["O", 0.4829, 0.4576, 0.5851], ["O", 0.361, 0.1669, 0.266], ["O", 0.989, 0.7825, 0.1126], ["Sr", 0.3707, 0.805, 0.0277], ["Zr", 0.8355, 0.4649, 0.1091], ["Sr", 0.5598, 0.292, 0.0115], ["Zr", 0.4297, 0.612, 0.5048], ["O", 0.2036, 0.7713, 0.7085], ["O", 0.9621, 0.8311, 0.6317], ["O", 0.8429, 0.9434, 0.2201], ["O", 0.3475, 0.9928, 0.6725], ["O", 0.903, 0.3121, 0.1553], ["O", 0.2257, 0.617, 0.2017], ["O", 0.5342, 0.51, 0.9336], ["O", 0.4113, 0.6521, 0.6749], ["O", 0.2569, 0.6642, 0.9324], ["Sr", 0.6638, 0.9362, 0.9143], ["Sr", 0.2835, 0.8018, 0.3312], ["Sr", 0.6943, 0.1711, 0.7193], ["Zr", 0.256, 0.0856, 0.5607], ["O", 0.2979, 0.9472, 0.9084], ["O", 0.1427, 0.5326, 0.7093], ["O", 0.8723, 0.7388, 0.3744], ["O", 0.9828, 0.1286, 0.0308], ["O", 0.6414, 0.7366, 0.5657], ["O", 0.0607, 0.5304, 0.4045], ["Sr", 0.8579, 0.5491, 0.8137], ["Sr", 0.346, 0.51, 0.0241], ["O", 0.5856, 0.9961, 0.7424], ["Sr", 0.1925, 0.3406, 0.7452], ["Zr", 0.7641, 0.0006, 0.3543], ["Zr", 0.2924, 0.2759, 0.146], ["Zr", 0.9331, 0.1131, 0.8556], ["O", 0.8652, 0.1425, 0.3949], ["O", 0.7758, 0.5825, 0.9934], ["O", 0.1281, 0.1177, 0.4307], ["O", 0.8841, 0.1084, 0.701]]}, "structure_after_r2scan": {"lattice_angstrom": [[12.408, 0.189, 0.381], [0.189, 11.607, -0.218], [0.381, -0.218, 11.686]], "sites_fractional": [["Sr", 0.0214, 0.2765, 0.335], ["Sr", 0.0799, 0.6494, 0.6206], ["Sr", 0.9763, 0.0214, 0.5353], ["Zr", 0.2019, 0.9444, 0.7532], ["Zr", 0.916, 0.5521, 0.4024], ["O", 0.839, 0.4025, 0.4186], ["O", 0.3706, 0.4998, 0.823], ["Sr", 0.7864, 0.1243, 0.098], ["O", 0.6883, 0.7288, 0.1793], ["O", 0.6822, 0.1311, 0.293], ["O", 0.6009, 0.0853, 0.0498], ["O", 0.8726, 0.561, 0.2324], ["O", 0.0579, 0.9529, 0.8514], ["Sr", 0.5857, 0.7409, 0.751], ["O", 0.1938, 0.9325, 0.2066], ["O", 0.1759, 0.387, 0.0337], ["O", 0.6634, 0.4317, 0.1367], ["O", 0.7795, 0.7878, 0.7454], ["Zr", 0.5272, 0.4615, 0.2606], ["O", 0.4287, 0.7662, 0.4313], ["Zr", 0.5473, 0.7565, 0.2918], ["O", 0.3447, 0.0787, 0.391], ["Sr", 0.0352, 0.936, 0.0699], ["O", 0.8722, 0.6002, 0.568], ["Zr", 0.2869, 0.6497, 0.7852], ["O", 0.5539, 0.2836, 0.781], ["Zr", 0.8099, 0.779, 0.5662], ["Sr", 0.5094, 0.0507, 0.2339], ["O", 0.3606, 0.2613, 0.9504], ["O", 0.5624, 0.7568, 0.9596], ["O", 0.4252, 0.3732, 0.1563], ["O", 0.6091, 0.3596, 0.3619], ["O", 0.1292, 0.0599, 0.6492], ["Zr", 0.9251, 0.8563, 0.7937], ["O", 0.9772, 0.6995, 0.8272], ["Zr", 0.6191, 0.6222, 0.0374], ["Zr", 0.2348, 0.4884, 0.3493], ["Zr", 0.0362, 0.2862, 0.0359], ["O", 0.6154, 0.908, 0.3546], ["O", 0.2556, 0.6141, 0.4856], ["Sr", 0.0721, 0.604, 0.9768], ["O", 0.0547, 0.2435, 0.8659], ["O", 0.8557, 0.952, 0.9349], ["O", 0.6612, 0.5381, 0.7363], ["O", 0.3953, 0.4596, 0.3899], ["Sr", 0.4213, 0.114, 0.7945], ["Sr", 0.6762, 0.5222, 0.5279], ["Zr", 0.2244, 0.0873, 0.2677], ["O", 0.5601, 0.5961, 0.38], ["O", 0.799, 0.2004, 0.8964], ["Sr", 0.4693, 0.2961, 0.5041], ["O", 0.4397, 0.8472, 0.2125], ["O", 0.9518, 0.4372, 0.9887], ["Sr", 0.5115, 0.9086, 0.5539], ["O", 0.2269, 0.3256, 0.2939], ["O", 0.3099, 0.2451, 0.627], ["O", 0.1366, 0.1896, 0.1546], ["O", 0.7861, 0.9435, 0.5143], ["O", 0.6645, 0.2265, 0.5391], ["Zr", 0.5265, 0.4503, 0.7727], ["Zr", 0.7408, 0.2599, 0.3982], ["Zr", 0.8494, 0.7444, 0.2088], ["O", 0.5011, 0.614, 0.1703], ["O", 0.4949, 0.4742, 0.5984], ["O", 0.3473, 0.1199, 0.1519], ["O", 0.9769, 0.7433, 0.1084], ["Sr", 0.3539, 0.8782, 0.0333], ["Zr", 0.8267, 0.4546, 0.1083], ["Sr", 0.5618, 0.2836, 0.998], ["Zr", 0.4182, 0.6095, 0.5074], ["O", 0.2022, 0.7797, 0.7075], ["O", 0.9664, 0.8272, 0.6151], ["O", 0.8464, 0.9247, 0.2229], ["O", 0.3356, 0.9963, 0.632], ["O", 0.9016, 0.3102, 0.1674], ["O", 0.2481, 0.5941, 0.2271], ["O", 0.5464, 0.4978, 0.9459], ["O", 0.4162, 0.6884, 0.6688], ["O", 0.2687, 0.7039, 0.9488], ["Sr", 0.6638, 0.9328, 0.9247], ["Sr", 0.2708, 0.7827, 0.3215], ["Sr", 0.7068, 0.1343, 0.7131], ["Zr", 0.2523, 0.1125, 0.5449], ["O", 0.2958, 0.9804, 0.8764], ["O", 0.1645, 0.5458, 0.7698], ["O", 0.8734, 0.7301, 0.3832], ["O", 0.9712, 0.1241, 0.033], ["O", 0.6567, 0.7361, 0.5539], ["O", 0.066, 0.4979, 0.4078], ["Sr", 0.8397, 0.5619, 0.8019], ["Sr", 0.3572, 0.5411, 0.0406], ["O", 0.5746, 0.9791, 0.7458], ["Sr", 0.2276, 0.3494, 0.8102], ["Zr", 0.7601, 0.9934, 0.3576], ["Zr", 0.2918, 0.2781, 0.1075], ["Zr", 0.9398, 0.1161, 0.861], ["O", 0.8659, 0.1355, 0.3953], ["O", 0.7774, 0.5855, 0.0003], ["O", 0.1281, 0.1203, 0.4182], ["O", 0.887, 0.0396, 0.7195]]}, "run_times": ["r²SCAN and HSE06 on the channel's crystal in our DFT code (4 atoms): 11 s on 16 vCPUs (Intel Xeon).", "melt, quench and vibrations of the glass with PET-MAD, 6 runs (100 atoms): 1,918 to 2,003 s each on 4 vCPUs (AMD EPYC).", "r²SCAN relaxation of the glass in our DFT code, 6 runs (100 atoms): 253 to 902 s each on 16 vCPUs (AMD EPYC, Intel Xeon).", "levels of the glass in our DFT code, once with HSE06 and twice with dielectric-dependent PBE0, 6 runs (100 atoms): 263 to 706 s each on 16 vCPUs (AMD EPYC, Intel Xeon).", "melt and quench of the insulator on the channel with PET-MAD, 10 runs (282 atoms): 787 to 1,663 s each on 16 vCPUs (AMD EPYC, Intel Xeon).", "r²SCAN relaxation of the stack in our DFT code, 10 runs (372 atoms): 418 to 1,068 s each on 16 vCPUs (AMD EPYC, Intel Xeon)."]}